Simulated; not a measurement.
{"material": "amorphous Co₈₈Zr₁₂", "nominal_atomic_percent": {"Co": 88.0, "Zr": 12.0}, "how_its_cells_were_made": "The learned potential PET-OMat-S 1.0 cooled 4 melts of about 100 atoms (starting temperature 1600 to 1900 K) at 12 to 42 K/ps, with its pressure corrected to DFT's, to 45% of their starting temperature, and then to 300 K in a few ps. VASP, in r²SCAN at one k-point, with collinear spin from a ferromagnetic start, then relaxed each glass's atoms and volume at 0 K. So fast a quench leaves more disorder than a real glass has, and the composition may really crystallise or unmix.", "cell": "Number 2 of 4. One cell's values scatter about the glass's.", "atoms_in_the_cell": {"Co": 88, "Zr": 12}, "structure": {"method": "A learned potential's quench, relaxed in r²SCAN by VASP.", "cubic_cell_side_angstrom": 10.696, "positions_angstrom": {"Co": [[0.84, 6.48, 8.57], [1.2, 2.9, 3.94], [0.53, 10.58, 9.36], [8.45, 0.92, 1.29], [0.36, 4.33, 5.71], [9.48, 5.99, 4.71], [8.43, 3.76, 5.58], [7.09, 6.02, 9.22], [3.78, 1.69, 7.02], [0.91, 10.17, 7.01], [7.38, 1.05, 9.28], [1.58, 8.03, 1.75], [0.73, 3.99, 1.46], [10.24, 3.16, 7.64], [2.56, 6.1, 6.45], [9.9, 3.97, 3.6], [9.92, 1.99, 5.2], [5.22, 4.45, 9.68], [4.02, 2.16, 0.7], [2.73, 10.65, 8.45], [10.44, 1.9, 2.35], [1.92, 3.92, 7.36], [0.05, 10.42, 1.39], [8.2, 9.35, 1.92], [8.0, 7.25, 3.34], [6.6, 4.59, 7.35], [2.67, 7.39, 10.22], [9.83, 7.89, 1.17], [8.06, 10.14, 7.21], [7.66, 9.42, 4.38], [7.76, 0.98, 5.34], [5.75, 2.62, 8.42], [4.03, 8.0, 5.86], [9.22, 0.27, 3.47], [9.92, 5.87, 2.25], [6.76, 0.59, 2.89], [9.68, 4.84, 10.2], [6.07, 10.53, 0.55], [6.43, 8.18, 0.0], [5.07, 2.44, 2.97], [5.89, 7.53, 4.42], [0.88, 0.34, 4.26], [0.62, 8.45, 10.11], [2.94, 3.54, 2.48], [3.34, 2.77, 9.19], [2.35, 8.26, 7.78], [4.28, 8.99, 9.68], [3.04, 3.83, 5.22], [4.47, 9.76, 7.38], [9.82, 0.84, 7.65], [4.81, 6.48, 10.68], [8.77, 7.98, 5.9], [6.35, 9.59, 8.78], [3.07, 6.16, 1.67], [4.09, 8.46, 1.34], [4.3, 5.09, 3.61], [7.8, 7.85, 8.13], [4.95, 4.49, 1.46], [6.39, 8.7, 6.4], [2.94, 5.49, 8.88], [2.07, 1.32, 2.35], [4.83, 0.72, 9.37], [7.23, 6.28, 5.89], [0.37, 7.15, 6.16], [5.46, 6.73, 2.25], [0.83, 6.12, 0.39], [2.92, 4.39, 0.23], [3.58, 7.6, 3.57], [1.44, 1.89, 6.08], [8.93, 3.65, 1.46], [1.9, 8.45, 5.09], [4.9, 5.71, 5.67], [10.17, 8.55, 7.83], [2.52, 9.73, 3.15], [1.64, 2.14, 0.22], [4.24, 4.23, 7.36], [3.24, 1.58, 4.35], [1.04, 4.09, 9.51], [6.11, 0.69, 7.14], [6.05, 8.99, 2.49], [9.76, 10.19, 5.66], [4.4, 0.23, 2.25], [1.37, 1.84, 8.41], [7.81, 3.75, 9.27], [8.01, 2.32, 7.38], [9.37, 7.09, 9.73], [2.8, 10.45, 5.83], [8.12, 2.41, 3.39]], "Zr": [[2.59, 10.34, 0.37], [5.13, 10.41, 4.73], [7.06, 4.83, 3.56], [5.74, 2.84, 5.5], [6.63, 2.62, 0.69], [8.78, 9.69, 10.03], [5.01, 7.02, 8.06], [1.51, 5.79, 3.78], [9.26, 5.55, 7.48], [9.81, 2.09, 10.16], [7.58, 5.94, 0.87], [10.39, 8.56, 3.62]]}}, "density": {"method": "The volume that VASP's r²SCAN gave after the learned potential's quench.", "known_error": "Against 31 measured amorphous metals it was 3% high on average, and its root-mean-square error in a change was 9%.", "g_per_cm3": 8.52}}